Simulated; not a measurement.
{"formula": "SrC4O4·3H2O", "space_group": "P-1", "property": "effective masses", "method": {"name": "r²SCAN+rVV10 without spin–orbit coupling or phonons, as the bare bands' conductivity masses, averaged over each edge's carriers at 300 K", "program": "The DFT code and BoltzTraP2 26.3.1"}, "notes": ["A carrier's mass is the harmonic mean over directions.", "The distance to the next band is the least at one k-point, among the states within 0.1 eV of the edge.", "Coordinates of k are in the reciprocal axes of the conventional cell.", "The remaining notes are on the crystal's structure and ground state.", "The gap in r²SCAN+rVV10 is typically 20 to 30% too narrow, by our tests."], "caution": "Some of these results are doubtful; see the notes after them.", "values": {"electron_mass_mₑ": 3.6, "electron_masses_by_direction_mₑ": {"at 4° from a": 1.7, "at 11° from b": 4.1, "at 2° from the normal to the ab plane": 44}, "electron_mass_within_layers_mₑ": 6.4, "electron_density_of_states_mass_mₑ": 4.3, "effective_density_of_conduction_states_at_300_K_per_cm3": 2.3e+20, "conduction_bottom_at": "zone-boundary point k = (0.5, −0.5, 0)", "distance_to_the_next_conduction_band_eV": 0.06, "hole_mass_mₑ": 8.0, "hole_masses_by_direction_mₑ": {"at 21° from [111]": 4.8, "at 4° from [1−11]": 8.4, "at 19° from [1−1−1]": 22}, "hole_mass_within_layers_mₑ": 8.8, "hole_density_of_states_mass_mₑ": 9.1, "effective_density_of_valence_states_at_300_K_per_cm3": 6.9e+20, "valence_top_at": "near k = (0.07, 0.49, −0.12)", "distance_to_the_next_valence_band_eV": 0.0}, "structure": {"cell": {"a": 6.571, "b": 7.973, "c": 8.1, "alpha": 117.95, "beta": 95.48, "gamma": 104.98}, "sites": [["Sr", "2i", 0.0623, 0.2204, 0.3065], ["H", "2i", 0.207, 0.9134, 0.4705], ["H", "2i", 0.3147, 0.9342, 0.0548], ["H", "2i", 0.3535, 0.1058, 0.0073], ["H", "2i", 0.3694, 0.0465, 0.6779], ["H", "2i", 0.4796, 0.8018, 0.5415], ["H", "2i", 0.4931, 0.6099, 0.3769], ["C", "2i", 0.102, 0.3126, 0.8317], ["C", "2i", 0.1734, 0.4826, 0.7977], ["C", "2i", 0.2397, 0.444, 0.031], ["C", "2i", 0.3151, 0.609, 0.9937], ["O", "2i", 0.0256, 0.866, 0.2644], ["O", "2i", 0.128, 0.5107, 0.6611], ["O", "2i", 0.2395, 0.0113, 0.0228], ["O", "2i", 0.2714, 0.4233, 0.1737], ["O", "2i", 0.2739, 0.9086, 0.5814], ["O", "2i", 0.4168, 0.2695, 0.5006], ["O", "2i", 0.4448, 0.7889, 0.0906]], "relaxed_in": "r²SCAN+rVV10", "starting_structure": "a calculated one from the Materials Cloud three-dimensional crystals database, as copied in the data set Massive Atomic Diversity"}, "ground_state": {"method": "r²SCAN+rVV10", "program": "dft", "energy_above_hull_meV_per_atom": 165, "magnetic_order": "none"}, "notes_on_the_results": {"notes": ["HSE06 puts the valence top at zone-boundary point k = (0.5, 0, 0), so the holes' masses may differ from these.", "The remaining notes are on the crystal's structure and ground state.", "Another structure of this formula, in space group P2_1, lies 45 meV per atom below the crystal."], "on_the_method": {"known_error": "We have no test on bands as narrow as its electrons' and holes', whose masses depend strongly on the functional, and whose real carriers often hop as small polarons."}}, "run_times": {"this_property": ["r²SCAN+rVV10 single point with band energies, 5 runs (36 atoms, 36 k-points): from 9 s (bands at 1 k-point) to 25 s (bands at 294 k-points) on 16 vCPUs (AMD EPYC), summing to 95 s.", "BoltzTraP2, band interpolation and Boltzmann transport (36 atoms, 5 bands, 342 irreducible k-points): 3 s on 4 vCPUs (Intel Xeon).", "Together these used 26 vCPU-minutes."]}}